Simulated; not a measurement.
{"formula": "Mo2CrB2", "space_group": "Immm", "property": "magnetocrystalline anisotropy and orbital moments", "method": {"name": "r²SCAN with spin–orbit coupling, in the projected form, by second variation, summed by tetrahedra", "program": "dft", "known_error": "On 20 ferromagnetic metals in our tests, given their measured structures and orders, it had the measured easy direction for 16 and the anisotropy constant within a factor of two for 10, but another order can reverse its sign. r²SCAN has no unique form for spins that can tilt. On 60 random magnets with small cells, in the DFT code but with smearing, older PAW data and coarser k-meshes, the spin–orbit part in its multicollinear form, which we trust less, differed from the projected form's by a median of 21%, and had the other sign for 6. In the projected form, second variation came within 10% of self-consistent runs for 56 of the 58 of those that had both."}, "notes": ["The anisotropy is for 0 K, and includes the dipolar energy. We haven't tested the orbital moments against measurements.", "The remaining notes are on the crystal's structure and ground state.", "r²SCAN puts the magnetic metals Cr, Fe and Co too low in energy beside many of their compounds, so one that has been made can seem unstable, most of all where that element is among its competing phases."], "caution": "The crystal's structure or ground state is in some doubt; see the notes after the results.", "values": {"anisotropy_constant_MJ_per_m3": 0.057, "anisotropy_energy_meV_per_magnetic_atom": 0.019, "easy_axis": "c", "hard_axis": "b", "direction_is_clear_of_the_k_point_error": true, "spin_magnetisation_T": 0.05, "orbital_moments_μB": {"spins along c": {"Cr": 0.002}, "spins along a": {"Cr": 0.0}}}, "structure": {"cell": {"a": 3.07, "b": 4.754, "c": 7.209}, "sites": [["Mo", "4i", 0, 0, 0.2936], ["Cr", "2b", 0, 0.5, 0.5], ["B", "4g", 0, 0.3091, 0]], "relaxed_in": "r²SCAN", "starting_structure": "a calculated one from the Alexandria database"}, "ground_state": {"method": "r²SCAN", "program": "dft", "energy_above_hull_meV_per_atom": 50, "magnetic_order": "ferromagnetic", "kind_of_order_is_decided_in_this_method": false}, "notes_on_the_results": {"notes": ["Spin–orbit coupling is added to the collinear state by second variation. In r²SCAN the spin moments within atomic spheres are Cr 0.21 μB.", "The easiest direction is c. Spins along a cost 0.0189 meV per magnetic atom more, and along b, the hardest, 0.0204. The barrier between the first two is K = 0.057 MJ/m³, to within about 0.023 from the k-points and how they are summed.", "In meV per magnetic atom, the energy along a less that along c is made of +0.0175 from spin–orbit coupling in second variation with smearing, +0.0016 from removing the smearing and −0.0002 from the dipolar fields between the atoms (without a sample's shape). Half the change in each element's spin–orbit energy is Mo +0.0141, Cr +0.0016, B +0.0000. That splits what two elements cause together equally between them, and would add up to the first part if second order were exact.", "Orbital moments are means over a site's atoms, projected on orthogonalised (Löwdin) atomic orbitals, in second variation, and positive where parallel to the atom's spin.", "The anisotropy field 2|K|/M would be 2.87 T and the hardness 5.34, but no field, magnetic hardness or energy product is given as a value where μ₀M is under 0.2 T.", "The dipolar part is summed over the spin density of the run without spin–orbit coupling. It leaves out each atom's field on itself, taking an atom to be all the points that lie nearest to it. With touching spheres as the atoms, it would be −0.0001 meV per magnetic atom, in place of −0.0002.", "In its projected form, r²SCAN sees the spin density only along the direction that is being tested, so a tilt of the spins away from that direction has no exchange field.", "The finest k-mesh has 5,400 points. The directions' energies are summed on it by tetrahedra, which have no smearing but converge more slowly with the k-mesh. The density, the spin and orbital moments and the elements' shares have a Gaussian smearing of 0.1 eV. The PAW data and the cutoff, of 528 eV, are the defaults of the DFT code.", "The remaining notes are on the crystal's structure and ground state.", "The crystal lies 50 meV per atom above another structure of this formula, one from the Materials Project in space group P4/mbm.", "The magnetic order is undecided, since the lowest states are too close to rank with confidence. DFT often gives a metal weak moments that the real one lacks, so this one's may not be real."]}, "run_times": {"this_property": ["r²SCAN single point (5 atoms, 675 k-points, spin-polarised): 35 s on 4 vCPUs (Intel Xeon).", "NumPy and SciPy, dipolar sum over the spin density: 5 s on 4 vCPUs (Intel Xeon).", "r²SCAN single point with force-theorem magnetic anisotropy, continued from the converged state (5 atoms, 675 k-points, 5,400-point k-mesh for the non-self-consistent bands, spin-polarised): 4.0 min on 4 vCPUs (Intel Xeon).", "Together these used 19 vCPU-minutes."]}}